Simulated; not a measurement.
{"series": "Cr in place of Co at the dislocations of Co", "what_changes": "the dislocation", "about": "These values are gathered from the members' own records, and the series may have further members that aren't given here. A pair of members is compared in the methods that have both. The methods disagree on it if two put it in opposite orders, each by more than any stated margin, and it's otherwise too close to tell if one is within that margin. Signs are counted likewise. A percentage is null where the mean size is within the margin. Agreement between methods doesn't show that they're right.", "quantities": [{"quantity": "the binding energy at the best place found, in eV (positive for attraction)", "methods_and_checks": ["Plane-wave PAW DFT, on periodic arrays of dislocations 1 to 4 nm apart. PBEsol relaxed the structures, or RPBE those of Fe, Co and Ni, and the other methods are single points. This kind of calculation narrowly missed its check against measurements. r²SCAN gave 9 of 13 bindings within a factor of 1.5 (median error 18%), while H in Al, N in Fe, O in Ta and Ag in Al were 36 to 70% too weak. Differences between like cases had 13 of 16 signs right, but a median error of 53%, where 50% was allowed. That covers only the hosts Al, Fe, Ni, Cu, Ag, Ta and W."], "members": [{"member": "basal ⟨a⟩ edge dislocation", "note": "Its record lists doubts.", "RPBE": -0.01, "r²SCAN": -0.02}, {"member": "prismatic ⟨a⟩ edge dislocation", "note": "Its record lists doubts.", "r²SCAN": 0.7}]}]}